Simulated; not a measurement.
{"formula": "Y2BiO5", "space_group": "P2_1/c", "property": "surface energy and work function", "of": {"face": "(2 1 -1)", "termination": "half a plane of Y, with 2 O (out of YO2) at 0.70 Å, Bi (out of YBi) at 1.06 Å, 2 O (out of YO2) at 1.46 Å, O at 1.63 Å, Bi at 1.94 Å, Y (out of YO2) at 2.27 Å, 2 O at 2.46 Å, Y (out of YBi) at 2.74 Å, Y (out of YO2) at 3.20 Å, 2 O at 3.32 Å, O at 3.50 Å, half a plane of Y at 3.70 Å and O at 3.99 Å beneath it as cut"}, "method": {"name": "r²SCAN on a slab", "program": "dft", "known_error": "In our r²SCAN tests, work functions were 0.2 eV too low on average and up to 0.7 (37 faces of 16 crystals), and five elements' mean surface energies within 21% of measurement; compounds' are untested."}, "notes": ["The surface stress is rough: in our test on one face of a metal, it went from 0.8 to 1.9 N/m with the mesh and the thickness.", "The cut isn't flat, but goes round some atoms.", "The cut breaks 15.2 Y–O (2.25 to 2.56 Å) and 6.8 Bi–O (2.17 to 2.64 Å) bonds per nm², for the two new faces together.", "The slab is bare and stoichiometric. A learned potential (PET-OMat) chose its cut and starting positions, from which r²SCAN relaxed it, with its middle held. A reconstruction may have been missed, and no other thickness was tried.", "The values leave out spin–orbit coupling."], "caution": "Some of these results are doubtful; see the notes after them.", "structure": {"cell": {"a": 9.365, "b": 7.313, "c": 6.683, "beta": 106.54}, "sites": [["Y", "4e", 0.0065, 0.1253, 0.2402], ["Y", "4e", 0.3408, 0.1295, 0.0418], ["Bi", "4e", 0.3313, 0.6189, 0.0568], ["O", "4e", 0.099, 0.127, 0.9463], ["O", "4e", 0.0993, 0.6202, 0.9709], ["O", "4e", 0.283, 0.6403, 0.3597], ["O", "4e", 0.2834, 0.1109, 0.3468], ["O", "4e", 0.4794, 0.1203, 0.7681]], "relaxed_in": "r²SCAN", "starting_structure": "a calculated one from the Alexandria database", "slab": {"atoms": 96, "thickness_A": 11.1, "surface_cell": {"a": 9.91, "b": 12.26, "gamma": 77.3}}}, "values": {"surface_energy_J_per_m2": 1.09, "work_function_eV": null, "tensile_surface_stress_averaged_over_directions_N_per_m": 0.9, "outer_atoms_move_out_from_slab_middle_A": {"Y": -0.22}}, "ground_state": {"method": "r²SCAN", "program": "dft", "energy_above_hull_meV_per_atom": 101, "magnetic_order": "none"}, "notes_on_the_results": {"notes": ["The crystal has next to no gap, but the slab has one of 0.32 eV, and its Fermi level is taken at the middle of that. So its levels are unreliable, and aren't given as values.", "Relaxing moves O atoms by up to 1.1 Å, so the values are of a face that has rearranged, and may no longer end as it was cut.", "Relaxed in a learned potential, the crystal itself gains a little by distorting, which may have lowered this surface energy by up to 0.10 J/m².", "The remaining notes are on the crystal's structure and ground state.", "The ground state's bands, in r²SCAN, touch or overlap only slightly, and that functional can close a real gap."]}, "run_times": {"this_property": ["The learned potential PET-OMat, first guess at the structure, which DFT may not use (32 atoms): 14 s on 4 vCPUs (AMD EPYC).", "The learned potential PET-OMat, screening and relaxations of candidate slabs, 6 runs: from 9 s (at most 128 atoms) to 16 min (at most 128 atoms, 14 faces) on 16 vCPUs, summing to 32 min.", "r²SCAN relaxation in a fixed cell, 6 runs (cell with vacuum): from 2.9 min (96 atoms, 12 k-points, 8 steps) to 21 min (128 atoms, 10 k-points, 28 steps) on 16 vCPUs (AMD EPYC), summing to 44 min.", "r²SCAN single point, 9 runs: from 81 s (32 atoms, 540 k-points) to 6.3 min (160 atoms, 16 k-points, cell with vacuum) on 16 vCPUs, summing to 33 min.", "r²SCAN single point with band energies, 4 runs (cell with vacuum): from 4.1 min (96 atoms, 30 k-points, bands at 14 k-points) to 8.5 min (160 atoms, 16 k-points, bands at 14 k-points) on 16 vCPUs (AMD EPYC), summing to 24 min.", "Together these used 35 vCPU-hours.", "These runs were for 6 cuts of its faces together."]}}